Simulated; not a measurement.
{"formula": "CsBi2Br7", "space_group": "P-1", "property": "electric field gradients and quadrupole couplings", "method": {"name": "r²SCAN+rVV10", "program": "dft", "known_error": "In our tests on 74 crystals, 83 quadrupole couplings of various elements lay typically 10% from the measured ones, and within 25% four times in five, though small ones can be far off."}, "notes": ["The gradients are for atoms at rest. Vzz is the tensor's principal value of largest size. A coupling is the size of eQVzz/h, for the isotope's tabulated quadrupole moment Q (Stone, IAEA, INDC(NDS)-0833, 2021, and for Bi arXiv:2503.19488). A site's number counts its element's sites in the structure's order. The gradients are calculated with harder PAW data than usual, which can change the gradients at elements other than Bi by about a tenth.", "Spin–orbit coupling is left out, which can move the gradients at and beside Bi. In our tests it moved some heavy elements' by next to nothing, and Bi's in Bi₂Se₃ by over half.", "The remaining notes are on the crystal's structure and ground state.", "Without spin–orbit coupling, the gap in r²SCAN+rVV10 of a compound of Pb, Bi or Po can be far wider than the real one, as it is in PbTe and Bi₂Te₃.", "With spin–orbit coupling a gap in r²SCAN+rVV10 is usually too narrow, so it needn't be nearer the real one than the gap without."], "caution": "Some of these results are doubtful; see the notes after them.", "values": {"sites": {"Cs": {"Vzz_1e21_V_per_m2": 1.28, "asymmetry": 0.84, "isotope": "133Cs", "quadrupole_coupling_size_MHz": 0.106, "highest_NQR_line_MHz": 0.021}, "Bi1": {"Vzz_1e21_V_per_m2": -22.8, "asymmetry": 0.2, "Vzz_axis": "towards a neighbouring Br", "isotope": "209Bi", "quadrupole_coupling_size_MHz": 232, "highest_NQR_line_MHz": 38.6}, "Bi2": {"Vzz_1e21_V_per_m2": -22.1, "asymmetry": 0.22, "Vzz_axis": "towards a neighbouring Br", "isotope": "209Bi", "quadrupole_coupling_size_MHz": 226, "highest_NQR_line_MHz": 37.5}, "Br1": {"Vzz_1e21_V_per_m2": 21.8, "asymmetry": 0.75, "isotope": "79Br", "quadrupole_coupling_size_MHz": 163, "highest_NQR_line_MHz": 88.6}, "Br2": {"Vzz_1e21_V_per_m2": 22.5, "asymmetry": 0.82, "isotope": "79Br", "quadrupole_coupling_size_MHz": 168, "highest_NQR_line_MHz": 92.9}, "Br3": {"Vzz_1e21_V_per_m2": 35.3, "asymmetry": 0.13, "isotope": "79Br", "quadrupole_coupling_size_MHz": 263, "highest_NQR_line_MHz": 132}, "Br4": {"Vzz_1e21_V_per_m2": -20.1, "asymmetry": 0.21, "isotope": "79Br", "quadrupole_coupling_size_MHz": 150, "highest_NQR_line_MHz": 75.7}, "Br5": {"Vzz_1e21_V_per_m2": 34.3, "asymmetry": 0.09, "isotope": "79Br", "quadrupole_coupling_size_MHz": 256, "highest_NQR_line_MHz": 128}, "Br6": {"Vzz_1e21_V_per_m2": 27.3, "asymmetry": 0.38, "isotope": "79Br", "quadrupole_coupling_size_MHz": 203, "highest_NQR_line_MHz": 104}, "Br7": {"Vzz_1e21_V_per_m2": 25.4, "asymmetry": 0.79, "isotope": "79Br", "quadrupole_coupling_size_MHz": 189, "highest_NQR_line_MHz": 104}}}, "structure": {"cell": {"a": 7.518, "b": 9.559, "c": 10.575, "alpha": 76.04, "beta": 83.9, "gamma": 76.41}, "sites": [["Cs", "2i", 0.1105, 0.1377, 0.1863], ["Bi", "2i", 0.1928, 0.2946, 0.5593], ["Bi", "2i", 0.3723, 0.6404, 0.1254], ["Br", "2i", -0.0054, 0.7655, 0.1735], ["Br", "2i", 0.1309, 0.6245, 0.5717], ["Br", "2i", 0.2299, 0.0118, 0.5526], ["Br", "2i", 0.2514, 0.4861, 0.9504], ["Br", "2i", 0.3666, 0.8794, 0.9295], ["Br", "2i", 0.3981, 0.3423, 0.3247], ["Br", "2i", 0.461, 0.7919, 0.2992]], "relaxed_in": "r²SCAN+rVV10", "starting_structure": "a calculated one from the Materials Project"}, "ground_state": {"method": "r²SCAN+rVV10", "program": "dft", "energy_above_hull_meV_per_atom": 0, "magnetic_order": "none"}, "notes_on_the_results": {"notes": ["By Löwdin's projections, Bi1's p orbital along the axis of Vzz holds 0.71 electrons, and the two across it 0.66 each on average; Bi2's p orbital along the axis of Vzz holds 0.70 electrons, and the two across it 0.66 each on average. These counts move charge from anions to cations, so they compare only between sites with like neighbours, and to about 0.03 electron. In our tests an imbalance of under 0.2 electron followed the gradient poorly.", "Where the asymmetry is near 1, Vzz's sign and axis say little."]}, "run_times": {"this_property": ["r²SCAN+rVV10 single point with electric field gradients (20 atoms, 60 k-points, 800 eV cutoff): 79 s on 16 vCPUs (AMD EPYC).", "r²SCAN+rVV10 single point (20 atoms, 60 k-points): 28 s on 16 vCPUs (AMD EPYC).", "Together these used 29 vCPU-minutes."]}}